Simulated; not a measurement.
{"formula": "Na2InGaF6", "space_group": "R3", "property": "spin–orbit splittings at the band edges", "method": {"name": "r²SCAN with spin–orbit coupling", "program": "dft", "known_error": "In our tests on 11 semiconductors with no atom heavier than tellurium, r²SCAN's split-off energies were typically 5% under the measured ones (in Carrier and Wei, arXiv:cond-mat/0403409), while its gaps are usually too narrow, and its spin splittings have had only one test against measurement (Sakano et al., arXiv:1205.3005)."}, "notes": ["The bands, and so the gap, were made self-consistent with spin–orbit coupling, with no atom moved.", "Coordinates of k are in the reciprocal axes of the conventional cell.", "The remaining notes are on the crystal's structure and ground state.", "The gap of a halide in r²SCAN is typically 25 to 35% too narrow, by our tests."], "structure": {"cell": {"a": 5.675, "c": 15.965}, "sites": [["Na", "3a", 0, 0, 0], ["Na", "3a", 0, 0, 0.4702], ["In", "3a", 0, 0, 0.2105], ["Ga", "3a", 0, 0, 0.6693], ["F", "9b", 0.0522, 0.7648, 0.5932], ["F", "9b", 0.0647, 0.3684, 0.3958]], "relaxed_in": "r²SCAN", "starting_structure": "a calculated one from the Alexandria database"}, "values": {"r²SCAN_gap_without_the_coupling_eV": 3.72, "r²SCAN_gap_with_the_coupling_eV": 3.71, "valence_top_at": "near k = (0.71, −0.44, 0.52)", "conduction_bottom_at": "zone-boundary point k = (0, 0, 1.5)", "valence_spin_splitting_meV": 3, "conduction_spin_splitting_meV": 0, "conduction_spin_splitting_coefficient_α_eV_Å": 0.06}, "ground_state": {"method": "r²SCAN", "program": "dft", "energy_above_hull_meV_per_atom": 60, "magnetic_order": "none"}, "notes_on_the_results": {"notes": ["Without the coupling, neither edge is a threefold level that lies clear of the other bands, so no split-off energy is given.", "Spins at the valence edge: the band's two branches lie 2.7 meV apart. The edge is a valley away from the k-points at which time reversal makes them meet, so it has no linear coefficient.", "Spins at the conduction edge: the band's two branches lie within 1 meV of each other. Near the zone-boundary point k = (0, 0, 1.5) they part by 2αk, with a linear coefficient α of 0.06 eV Å across [0 0 1] and next to nothing along it. The spins circle round the point at right angles to k, in Rashba's pattern. Their component along any one axis makes up at most 50% of their squared length, with each direction of k weighted by its splitting squared. Rashba's pattern makes up 100% of the spins' squared length, with the same weights."]}, "run_times": {"this_property": ["r²SCAN+SOC single point with band energies (10 atoms, 4×4×4 k-mesh, with a search for the band edges over many further k-points): 18 s on 16 vCPUs (Intel Xeon)."]}}